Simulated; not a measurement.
{"formula": "Y2RhAuAl4", "space_group": "Amm2", "property": "Bader charges", "method": {"name": "r²SCAN, with Bader's analysis of the density", "program": "our DFT code", "known_error": "In our tests on over 100 crystals, our DFT code's and VASP's mean charges of an element differed by 0.01 e in the median, and by about 0.3 e at most, in perchlorates, where our DFT code's match a calculation with all the electrons."}, "notes": ["A Bader charge is not an oxidation state: in a salt it's usually smaller, and in an alloy it also counts how the atoms share the space.", "Our own script averages the atoms' charges, and gives any maximum of the density on a bond between two like atoms of a non-metal or metalloid to those atoms.", "Electrons between the atoms, as in an electride, count as an atom's unless the density has a maximum there.", "The values leave out spin–orbit coupling."], "values": {"mean_charges_e": {"Y": 1.64, "Rh": -3.6, "Au": -3.41, "Al": 0.93}, "mean_basin_volumes_Å3": {"Y": 15.9, "Rh": 33.2, "Au": 34.4, "Al": 13.5}}, "structure": {"cell": {"a": 6.978, "b": 4.252, "c": 10.341}, "sites": [["Y", "2a", 0, 0, 0], ["Y", "2b", 0.5, 0, 0.1382], ["Rh", "2a", 0, 0, 0.2781], ["Au", "2b", 0.5, 0, 0.8547], ["Al", "4c", 0.1894, 0, 0.7138], ["Al", "4c", 0.2977, 0, 0.4202]], "relaxed_in": "r²SCAN", "starting_structure": "a calculated one from the Open Quantum Materials Database"}, "ground_state": {"method": "r²SCAN", "program": "our DFT code", "energy_above_hull_meV_per_atom": 48, "magnetic_order": "none"}, "run_times": {"this_property": ["Our DFT code, r²SCAN single point with Bader charges (8 atoms, 576 k-points): 31 s on 4 vCPUs (AMD EPYC)."]}}